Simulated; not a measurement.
{"formula": "CaRhIrGe2", "space_group": "I-4m2", "property": "plasma frequency and Fermi velocity", "method": {"name": "r²SCAN", "program": "The DFT code and BoltzTraP2 26.3.1", "known_error": "In our tests on 28 metals, its plasma frequencies missed the measured ones by 13% in the median and were mostly too high, most of all in the magnets Fe and FeSn, at 1.7 and 2.6 times the measured."}, "notes": ["BoltzTraP2 interpolated the bands from 210 irreducible k-points. The sums over the Fermi surface are at 300 K, without spin–orbit coupling. The plasma frequency is Drude's, unscreened. All electrons are taken to have one mean free path λ, which isn't calculated. Correlations that make electrons heavier are left out."], "structure": {"cell": {"a": 4.151, "c": 10.388}, "sites": [["Ca", "2a", 0, 0, 0], ["Rh", "2c", 0, 0.5, 0.25], ["Ir", "2d", 0, 0.5, 0.75], ["Ge", "4e", 0, 0, 0.3741]], "relaxed_in": "r²SCAN", "starting_structure": "a calculated one from the Open Quantum Materials Database"}, "values": {"plasma_frequency_eV": 4.37, "rms_fermi_velocity_1e5_m_per_s": 7.18, "resistivity_times_mean_free_path_1e-16_ohm_m2": 18.9, "lowest_plasma_frequency_eV": 3.84, "highest_plasma_frequency_eV": 5.28, "resistivity_times_mean_free_path_along_best_axis_1e-16_ohm_m2": 14.4, "resistivity_times_mean_free_path_along_worst_axis_1e-16_ohm_m2": 22.5}, "ground_state": {"method": "r²SCAN", "program": "dft", "energy_above_hull_meV_per_atom": 0, "magnetic_order": "none"}, "notes_on_the_results": {"notes": ["The plasma frequency is 3.84 eV in the ab plane and 5.28 along c, with a root mean square of 4.37. On their own k-mesh, these sums have 0.25 states per eV and atom at the Fermi level.", "The resistivity times λ is 22.5 × 10⁻¹⁶ Ω m² in the ab plane and 14.4 along c, with a harmonic mean of 18.9."]}, "run_times": {"this_property": ["r²SCAN single point with band energies, 3 runs (5 atoms, 512 k-points): from 18 s (bands at 89 k-points) to 33 s (bands at 320 k-points) on 4 vCPUs (AMD EPYC), summing to 75 s.", "BoltzTraP2, band interpolation and Boltzmann transport, 2 runs (5 atoms, 4 bands): 9 s (89 irreducible k-points) and 9 s (210 irreducible k-points) on 4 vCPUs (AMD EPYC).", "Together these used 6.2 vCPU-minutes."]}}